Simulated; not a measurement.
{"reaction": "ZrF(OMe)3 → ZrF(OMe)2 + OMe", "what": "Loss of OMe from fluorotrimethoxozirconium as a radical, in the gas", "ligands": {"OMe": "methoxo"}, "about": "Each species is calculated as one uncharged molecule in vacuum, in its lowest form found, whatever its form in a real solid, liquid or vapour. Molecules are chosen to fill series, and some have never been made.", "series": ["Loss of OMe from MF(OMe)3 as a radical, in the gas", "Loss of X from ZrFX3 as a radical, in the gas", "Loss of OMe from Zr(OMe)3Z as a radical, in the gas"], "method": {"program": "The DFT code, in Gaussian basis sets, with all electrons and scalar relativity (X2C).", "structures": "Shapes, conformers and spins were searched with the learned potential OrbMol-v2. The lowest few of each spin were then relaxed in PBE0-D3(BJ), which also gave the harmonic vibrations. That used x2c-TZVPPall on C and H, and the energies' basis on other atoms.", "energies": "Single points on those structures, each with a search for lower electronic states, in x2c-TZVPPall (quadruple zeta from K on) with added diffuse functions, and with no counterpoise correction. Open shells are unrestricted, and so is a singlet where that lowers it. Each species has the spin that is lowest in ωB97M-V, which is the main method. ωB97M(2) is a double hybrid. Its second-order term can fail badly for a partly filled d shell, above all in the first row.", "CCSD(T)": "On restricted Hartree–Fock orbitals, in x2c-TZVPPall, plus MP2's change on going to x2c-QZVPPall with added diffuse functions. Hf to Hg instead have cc-pwCVTZ-PP and cc-pwCVQZ-PP, with core potentials. The valence is correlated, with any shells just under it, and the rest is frozen. It isn't extrapolated to a complete basis.", "thermal_terms": "An ideal gas at 1 bar, of rigid rotors with PBE0-D3(BJ)'s unscaled harmonic vibrations. The entropy of modes under about 100 cm⁻¹ is damped by Grimme's formula. Only one conformer counts, so entropies and free energies of floppy molecules are rough. All the methods share these terms, and the spin–orbit shift.", "charges_and_bond_orders": "Intrinsic charges and spin populations come from the DFT code's own form of intrinsic atomic orbitals, and bond orders are Wiberg–Mayer indices in similar orbitals.", "spin_orbit_coupling": "Its shift is that of self-consistent two-component PBE0, in a triple-zeta basis with spin–orbit core potentials on heavy atoms. A light degenerate radical has its first-order lowering instead, and a free F, Cl or Br atom has its hydride's shift plus that lowering (an atom's from the DFT code's built-in PBE atom)."}, "check_against_measurements": "This reaction counts as unchecked, as the check had too few cases like it. On 30 measured transition metals' bond enthalpies (nearly all to F, Cl or methyl, and none of them to Zr or Hf), ωB97M-V is off by a mean of 18 kJ/mol (4.8%), and passes the marks that were set beforehand.", "check_of_the_search": "Of 139 random reactions that were searched again, with 2.5 times the effort and other random starts, 0 of 263 species and 2 of 32 saddles came out over 4 kJ/mol lower. The largest fall in a barrier was 41 kJ/mol (13%). The reaction enthalpies moved by a mean of 0.1 kJ/mol (0.04%). That leaves out 1 whose repeat hadn't ended.", "products_less_reactants": {"enthalpy_at_298_K_kJ_per_mol": {"ωB97M-V": 472.2, "PBE0-D3(BJ)": 455.3, "r²SCAN-D4": 451.9, "ωB97M(2)": 476.0, "CCSD(T)": 481.3}, "agreement": "The 5 values agree on its sign. They span 29 kJ/mol, or 6% of ωB97M-V's.", "its_parts_kJ_per_mol": {"ωB97M-V electronic energy": 486.1, "spin–orbit shift": -0.8, "PBE0-D3(BJ) zero-point energy": -14.2, "heating to 298 K": 1.1}, "PBE0-D3(BJ)_entropy_at_298_K_J_per_mol_K": 180, "ωB97M-V_Gibbs_energy_at_1_bar_kJ_per_mol": {"298 K": 418, "500 K": 379, "700 K": 340}, "D3(BJ)_dispersion's_part_of_PBE0's_value_kJ_per_mol": 6.8}, "the_broken_bond_in_PBE0-D3(BJ)": {"ligand": "OMe", "distances_Å": {"Zr–O": 1.916}, "bond_order": 0.98, "relaxed_force_constant_N_per_m": 394, "ligand's_intrinsic_charge_e": -0.38, "ligand's_Bader_charge_e": -0.65, "electronic_energy_to_part_the_unrelaxed_fragments_kJ_per_mol": 501, "their_relaxation_afterwards_kJ_per_mol": {"the rest": -27, "the ligand": -5}}, "ceilings_on_the_rate": {"method": "A rough ceiling, as no path was searched: the equilibrium constant, times the rate at which the two products would rejoin if every collision of hard spheres 5 Å across did so, and at most kT/h. A barrier to rejoining, a change of spin or the need to line up makes the real rate lower, perhaps by powers of ten. It's the forward rate alone, in the high-pressure limit, so a small molecule at a reactor's pressure can be far slower, and a surface far faster. The rates aren't checked against measurements, and an error of 10 kJ/mol changes one 8-fold at 300 °C. The methods share their entropies, whose error can be tenfold too, and isn't in the spread.", "200 °C": {"log10_of_the_rate_per_s": {"ωB97M-V": -32.6, "PBE0-D3(BJ)": -30.7, "r²SCAN-D4": -30.3, "ωB97M(2)": -33.0, "CCSD(T)": -33.6}, "spread_across_methods_in_powers_of_ten": 3.2, "in_ωB97M-V": {"set_by": "the products' parting", "ΔH_kJ_per_mol": 471, "log10_of_the_prefactor_of_exp(−ΔH/RT)_per_s": 19.4}}, "300 °C": {"log10_of_the_rate_per_s": {"ωB97M-V": -23.4, "PBE0-D3(BJ)": -21.9, "r²SCAN-D4": -21.6, "ωB97M(2)": -23.8, "CCSD(T)": -24.2}, "spread_across_methods_in_powers_of_ten": 2.7, "in_ωB97M-V": {"set_by": "the products' parting", "ΔH_kJ_per_mol": 470, "log10_of_the_prefactor_of_exp(−ΔH/RT)_per_s": 19.4}}, "400 °C": {"log10_of_the_rate_per_s": {"ωB97M-V": -17.0, "PBE0-D3(BJ)": -15.7, "r²SCAN-D4": -15.4, "ωB97M(2)": -17.3, "CCSD(T)": -17.7}, "spread_across_methods_in_powers_of_ten": 2.3, "in_ωB97M-V": {"set_by": "the products' parting", "ΔH_kJ_per_mol": 469, "log10_of_the_prefactor_of_exp(−ΔH/RT)_per_s": 19.4}}}, "species": [{"species": "ZrF(OMe)3", "name": "fluorotrimethoxozirconium", "formula": "C3H9FO3Zr", "spin": "singlet", "starts_relaxed": {"by the learned potential": 32, "by DFT, until clearly higher": 1}, "in_PBE0-D3(BJ)": {"bonds_to_the_centre": [{"ligand": "F", "count": 1, "distances_Å": {"Zr–F": 1.926}, "bond_order": 0.76, "relaxed_force_constant_N_per_m": 349, "ligand's_intrinsic_charge_e": -0.54}, {"ligand": "OMe", "count": 3, "distances_Å": {"Zr–O": 1.915}, "bond_order": 0.98, "relaxed_force_constant_N_per_m": 395, "ligand's_intrinsic_charge_e": -0.38}], "angles_degrees": {"F–Zr–O": [109], "O–Zr–O": [110]}, "centre's_charge_e": {"intrinsic": 1.69, "Bader": 2.67}, "dipole_moment_D": 2.77, "highest_filled_level_eV": -7.89, "orbital_gap_eV": 7.51, "zero_point_energy_kJ_per_mol": 331.1, "entropy_at_298_K_J_per_mol_K": 483, "strongest_harmonic_infrared_bands_[cm⁻¹,km/mol]": [[532, 292], [626, 188], [1209, 1420], [3011, 318], [3080, 208]], "atoms_Å": "Zr 0.000 0.000 0.000; F -0.694 -1.526 -0.949; C 2.095 -0.995 2.351; O 1.212 -0.615 1.349; H 3.080 -0.546 2.190; H 1.728 -0.677 3.332; H 2.212 -2.083 2.364; C -2.468 1.677 1.416; O -1.460 0.942 0.807; H -2.606 2.638 0.911; H -2.225 1.872 2.465; H -3.415 1.130 1.379; C 1.591 2.011 -2.082; O 0.915 1.137 -1.242; H 2.626 2.143 -1.752; H 1.604 1.624 -3.105; H 1.106 2.992 -2.092"}}, {"species": "ZrF(OMe)2", "name": "fluorodimethoxozirconium", "formula": "C2H6FO2Zr", "spin": "doublet", "⟨S²⟩_in_ωB97M-V": 0.751, "starts_relaxed": {"by the learned potential": 32, "by DFT, until clearly higher": 1}, "in_PBE0-D3(BJ)": {"bonds_to_the_centre": [{"ligand": "F", "count": 1, "distances_Å": {"Zr–F": 1.926}, "bond_order": 0.77, "relaxed_force_constant_N_per_m": 347, "ligand's_intrinsic_charge_e": -0.54}, {"ligand": "OMe", "count": 2, "distances_Å": {"Zr–O": 1.91}, "bond_order": 1.03, "relaxed_force_constant_N_per_m": 397, "ligand's_intrinsic_charge_e": -0.37}], "angles_degrees": {"F–Zr–O": [120], "O–Zr–O": [120]}, "centre's_charge_e": {"intrinsic": 1.28, "Bader": 2.08}, "centre's_intrinsic_spin_population": 1.04, "dipole_moment_D": 2.75, "highest_filled_level_eV": -4.79, "orbital_gap_eV": 3.32, "zero_point_energy_kJ_per_mol": 221.4, "entropy_at_298_K_J_per_mol_K": 430, "strongest_harmonic_infrared_bands_[cm⁻¹,km/mol]": [[537, 119], [628, 176], [1203, 720], [1234, 185], [3017, 192]], "atoms_Å": "Zr 0.000 0.000 0.000; F 0.619 1.820 -0.118; C -0.809 -1.358 2.896; O -0.458 -0.743 1.699; H -0.092 -2.146 3.144; H -1.803 -1.808 2.820; H -0.820 -0.631 3.714; C -0.301 -1.873 -2.701; O -0.161 -1.056 -1.583; H -1.337 -1.864 -3.051; H -0.027 -2.904 -2.462; H 0.341 -1.523 -3.515"}}, {"species": "OMe", "name": "methoxyl radical", "formula": "CH3O", "smiles": "C[O]", "spin": "doublet", "⟨S²⟩_in_ωB97M-V": 0.754}], "run_times": ["search over shapes, conformers and spins, with the learned potential OrbMol-v2, 3 runs (5 to 17 atoms): 16 to 95 s each on 4 vCPUs (AMD EPYC).", "PBE0-D3(BJ) relaxations and vibrations, in the DFT code (17 atoms): 173 s on 8 vCPUs (AMD EPYC).", "single points in four functionals, with PBE0's charges and bond orders, in the DFT code (17 atoms): 104 s on 8 vCPUs (AMD EPYC).", "PBE0-D3(BJ) relaxations and vibrations, in the DFT code, 2 runs (5 to 12 atoms): 26 to 230 s each on 4 vCPUs (AMD EPYC).", "single points in four functionals, with PBE0's charges and bond orders, in the DFT code, 2 runs (5 to 12 atoms): 17 to 206 s each on 4 vCPUs (AMD EPYC).", "PBE0 single points without and with spin–orbit coupling, in the DFT code (17 atoms): 14 s on 8 vCPUs (AMD EPYC).", "CCSD(T) in a triple-zeta basis, and MP2 in a quadruple-zeta one, in the DFT code, 2 runs (12 to 17 atoms): 361 to 655 s each on 16 vCPUs (AMD EPYC).", "PBE0 single points without and with spin–orbit coupling, in the DFT code, 2 runs (5 to 12 atoms): 7 to 98 s each on 4 vCPUs (AMD EPYC).", "CCSD(T) in a triple-zeta basis, and MP2 in a quadruple-zeta one, in the DFT code (5 atoms): 16 s on 4 vCPUs (AMD EPYC).", "PBE0-D3(BJ) single points of the two unrelaxed fragments, in the DFT code (12 atoms): 19 s on 4 vCPUs (AMD EPYC)."]}